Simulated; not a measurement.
{"formula": "Y8RuPd2", "space_group": "C2/m", "property": "orbital make-up of the electronic states", "method": {"name": "r²SCAN, with Löwdin's projections of the states", "program": "our DFT code", "known_error": "In our tests on 61 crystals, our DFT code and VASP agreed within 0.05 eV on a centre and 1 point on a share nine times in ten, but another choice of orbitals often changes a share by 10 to 60% of itself, and typically moves a centre by 0.1 eV, or by 0.3 for an early metal's d and 0.7 for a metal's p."}, "notes": ["Our DFT code projects the states on free atoms' orbitals, made orthogonal by Löwdin's method, and our own script averages over energy, so counts and shares are approximate.", "A shell's centre is the mean energy of the middle 80% of its filled states, over all its element's atoms, and its marks are the means around their 10% and 90% points. Its count includes its share of the bonds, so a formally empty shell has one too.", "Energies are from the Fermi level, and states are counted down to −12 eV, or −17 for Y 4d. A shell may have gaps between its marks, so its centre is a mean and needn't be a level. Weight in a distant band can pull a mark far out, and the centre too.", "Densities of states are of both spins, and are converged to about 5%, except beside narrow peaks and in dips. Those at the Fermi level are averaged over about 0.1 eV, so beside a steep edge they take in its tail.", "The rest of the states lies in shells that aren't named, such as most elements' outer s, or in no orbital, as between the atoms. Most metals' empty p shells aren't projected on, so their neighbours' counts and shares take in part of that weight.", "The d shell of Y is wide enough to take in part of the neighbours' states, so its weight in the filled states and at the Fermi level can be too high."], "caution": "The crystal's structure or ground state is in some doubt; see the notes after the results.", "structure": {"cell": {"a": 17.243, "b": 5.133, "c": 6.756, "beta": 106.19}, "sites": [["Y", "4i", 0.0897, 0, 0.4368], ["Y", "4i", 0.1643, 0, 0.9697], ["Y", "4i", 0.2995, 0, 0.6858], ["Y", "4i", 0.4668, 0, 0.2064], ["Ru", "2a", 0, 0, 0], ["Pd", "4i", 0.3104, 0, 0.2841]], "relaxed_in": "r²SCAN", "starting_structure": "a calculated one from the Alexandria database"}, "values": {"filled_shells": {"Y 4d": {"electrons_per_atom": 2.0, "centre_eV": -1.41, "lower_mark_eV": -3.3, "upper_mark_eV": -0.2}, "Ru 4d": {"electrons_per_atom": 7.5, "centre_eV": -1.87, "lower_mark_eV": -2.3, "upper_mark_eV": -1.2}, "Pd 4d": {"electrons_per_atom": 9.2, "centre_eV": -3.38, "lower_mark_eV": -3.6, "upper_mark_eV": -2.8}}, "states_at_the_fermi_level_per_eV_per_atom": 0.95, "mean_states_per_eV_per_atom_in_ranges_from_the_fermi_level": {"−1.5 to 0 eV": 0.8, "−0.3 to 0 eV": 1.0, "0 to 0.3 eV": 0.81, "0 to 1.5 eV": 1.0}, "shares_at_the_fermi_level_percent": {"Y 4d": 75, "Pd 4d": 4, "Ru 4d": 3, "the rest": 19}, "states_at_the_fermi_level_per_eV_per_atom_of_its_element": {"Y 4d": 0.97, "Ru 4d": 0.31, "Pd 4d": 0.19}}, "ground_state": {"method": "r²SCAN", "program": "our DFT code", "energy_above_hull_meV_per_atom": 51, "magnetic_order": "ferromagnetic"}, "notes_on_the_results": {"notes": ["Within 1.5 eV of the Fermi level the density of states, per eV and atom and averaged over about 0.1 eV, is highest (1.72) at the upper end of that range. Within 1.5 eV of the Fermi level it is lowest (0.53) at −1.15 eV.", "The remaining notes are on the crystal's structure and ground state.", "DFT often gives a metal weak moments that the real one lacks, so this one's may not be real."]}, "run_times": {"this_property": ["Our DFT code, r²SCAN single point with density of states (11 atoms, 294 k-points, 1,960-point k-mesh for the density of states, spin-polarised): 2.5 min on 16 vCPUs (AMD EPYC)."]}}